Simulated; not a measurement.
{"formula": "LaScTe3", "space_group": "Pnma", "property": "refractive index and optical absorption", "method": {"name": "r²SCAN+rVV10 by independent particles, moved to HSE06's gap, without excitons, local fields, phonons or spin–orbit coupling", "program": "dft", "known_error": "In our tests on 54 crystals with direct gaps over 1.2 eV, it missed the refractive index measured below the gap by 3% on average, while Abbe numbers were about a quarter too high, and absorption near the edge was often only half the measured."}, "notes": ["If p, d or f levels of Te form a band edge, spin–orbit coupling mixes them, which can brighten a weak or forbidden transition, though not one that parity forbids, and can shrink the spread between polarisations. r²SCAN+rVV10 misplaces the f levels of La, so the transitions from or to them are unreliable.", "The onsets share the error of HSE06's gap. In our tests on 150 semiconductors to which it gave 1 to 4 eV, HSE06 missed the measured gap by 0.3 eV on average, and was up to about 1 eV too narrow in ionic ones.", "The remaining notes are on the crystal's structure and ground state.", "Without spin–orbit coupling, a narrow gap in r²SCAN+rVV10 of a compound of Sb, Te, Hg or Tl can be too wide as well as too narrow.", "With spin–orbit coupling a gap in r²SCAN+rVV10 is usually too narrow, so it needn't be nearer the real one than the gap without."], "caution": "Some of these results are doubtful; see the notes after them.", "structure": {"cell": {"a": 8.122, "b": 10.736, "c": 7.233}, "sites": [["La", "4c", 0.1159, 0.25, 0.4497], ["Sc", "4a", 0, 0, 0], ["Te", "4c", 0.4699, 0.25, 0.6372], ["Te", "8d", 0.1805, 0.5607, 0.6647]], "relaxed_in": "r²SCAN+rVV10", "starting_structure": "a guess, made by putting other elements into another crystal's structure, and relaxing or resizing it with learned potentials"}, "values": {"refractive_index_at_long_wavelengths": 3.19, "electronic_permittivity": 10.2, "refractive_index_at_589_nm": 4.05, "refractive_index_at_589_nm_by_polarisation": {"along a": 4.13, "along b": 4.11, "along c": 3.91}, "birefringence_at_long_wavelengths": 0.123, "birefringence_at_589_nm": 0.221, "abbe_number": null, "onset_of_direct_absorption_at_1_per_μm_eV": 1.6, "onset_above_band_gap_eV": 0.18, "onset_of_direct_absorption_at_10_per_μm_eV": 2.02, "direct_absorption_at_589_nm_per_μm": 13, "efficiency_of_an_ideal_solar_cell_0.5_μm_thick_by_direct_absorption_percent": 27.7}, "ground_state": {"method": "r²SCAN+rVV10", "program": "dft", "energy_above_hull_meV_per_atom": 2, "magnetic_order": "none"}, "notes_on_the_results": {"notes": ["Every transition is moved up by 0.48 eV, which makes the least direct gap 1.42 eV, as in HSE06. That is also its band gap.", "The transition across r²SCAN+rVV10's least direct gap, at Γ, is weak: its Kane energy 2|p|²/m is 0.32 eV, as a mean over polarisations (0.97 along a, 0.00 along b and 0.00 along c). The first transition at that point whose mean Kane energy is 1 eV or more lies 0.26 eV higher.", "Some polarisation reaches 1 per μm at 1.51 eV, and at 1.64 eV all of them do, a spread of 0.13 eV. By axis, it is first reached at 1.51 eV along a, 1.64 eV along b and 1.60 eV along c.", "Up to 8 eV, the mean ε₂, smoothed by 0.1 eV, has a peak of 12 at 3.2 eV.", "Light of 589 nm lies above the direct gap, so the index there is the real part of a complex one, which we haven't tested and which can change fast with the wavelength. The mean index rises by 0.0871 from 656 to 486 nm, for an Abbe number of 35.0, which doesn't count, since the crystal absorbs at or near those wavelengths.", "Sunlight (AM1.5G) offers 32.0 mA/cm² above the band gap of 1.42 eV, of which a film 500 nm thick on a mirror, with no reflection at its front, absorbs 26.9. With only the radiative loss of a perfect absorber with that gap, a film's efficiency would be 27.7%.", "Spin–orbit coupling, which is left out, narrows the least direct gap by 0.29 eV, and may move the onsets by as much.", "The remaining notes are on the crystal's structure and ground state.", "Learned potentials relaxed some other structures of this formula and put them higher, and DFT didn't calculate them, so one may still be lower.", "The ground state's band edges weren't searched for again with spin–orbit coupling, so its gap with that may be too wide."]}, "run_times": {"this_property": ["HSE06 single point with band energies (20 atoms, 36 k-points, bands at 6 k-points): 47 s on 32 vCPUs (AMD EPYC).", "r²SCAN+rVV10 single point with independent-particle optics (20 atoms, 72 k-points, 36-point k-mesh for the optics, 318 bands, k·p interpolation between the k-points): 76 s on 16 vCPUs (AMD EPYC).", "r²SCAN+rVV10 single point with independent-particle optics (20 atoms, 72 k-points, 1 k-point for the optics, 101 empty bands): 43 s on 16 vCPUs (AMD EPYC).", "Together these used 57 vCPU-minutes."]}}